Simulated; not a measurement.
{"formula": "La4PS3", "space_group": "I4/mmm", "property": "optical response and colour of a metal", "method": {"name": "r²SCAN+rVV10", "program": "dft", "known_error": "In our tests on 21 metals, its reflectance near 633 nm missed the measured one by 4 percentage points in the median, but by 19 to 28 in copper, TiN and AuAl₂, and in an earlier test by 38 in VN."}, "notes": ["The spectrum is that of independent particles, without local fields or spin–orbit coupling. The free electrons' damping isn't calculated, but taken as 0.1 eV. The transitions between bands are smeared by 0.1 eV, and their lifetimes, which would smooth peaks and dips, are left out.", "A reflectance is a flat surface's at normal incidence, and the colour is that of its mirror reflection in daylight. They and ε are means over polarisations. The film is free-standing and has that mean ε, and the sunlight is AM1.5G. The sphere is far smaller than the wavelength, and a value for a range is a mean over photon energy. The dip is the lowest clear local minimum from 390 to 750 nm, and its place is only rough.", "r²SCAN+rVV10 misplaces the f levels of La, so the transitions from or to them are unreliable.", "The lowest plasmon is taken as the first energy at which ε₁ rises through zero with an ε₂ under 2, or under 5 if that zero is sharp. The strongest peak of energy loss can lie far higher."], "structure": {"cell": {"a": 5.912, "c": 11.817}, "sites": [["La", "4c", 0, 0.5, 0], ["La", "4e", 0, 0, 0.2474], ["P", "2a", 0, 0, 0], ["S", "2b", 0, 0, 0.5], ["S", "4d", 0, 0.5, 0.25]], "relaxed_in": "r²SCAN+rVV10", "starting_structure": "a calculated one from the Alexandria database"}, "values": {"unscreened_plasma_energy_of_free_electrons_eV": 4.97, "least_unscreened_plasma_energy_over_polarisations_eV": 4.69, "polarisation_of_plasmon_and_onset": "none, as they are those of the mean ε", "lowest_plasmon_eV": 1.92, "interband_onset_eV": null, "width_of_clear_window_above_plasmon_eV": 0.0, "reflectance_percent": {"450 nm": 21, "550 nm": 12, "633 nm": 14, "650 nm": 20}, "permittivity_at_633_nm": {"ε1": 0.34, "ε2": 1.5}, "dip_in_reflectance": {"wavelength_nm": 590, "reflectance_percent": 8}, "interband_ε2": {"0.5 eV": 6.5, "0.75 eV": 1.6, "1 eV": 1.0, "1.25 eV": 0.95, "1.5 eV": 0.82, "2 eV": 1.2, "3 eV": 3.6, "5 eV": 5.0}, "colour_CIELAB": {"L*": 42, "a*": 3, "b*": -18, "C*": 18}, "sunlight_absorbed_by_an_opaque_piece_percent": 47, "daylight_through_a_10_nm_film_percent": 79, "width_of_hyperbolic_range_eV": 0.0, "absorption_of_a_small_sphere_in_water_um2_per_um3": {"400 to 700 nm": 17, "700 to 1350 nm": 31}, "mean_interband_ε2_from_800_to_2500_nm": 1.6}, "ground_state": {"method": "r²SCAN+rVV10", "program": "dft", "energy_above_hull_meV_per_atom": 1, "magnetic_order": "none"}, "notes_on_the_results": {"notes": ["The free electrons' plasma energy is 4.97 eV (5.1 across c and 4.7 along c). With the transitions between bands, the lowest plasmon lies at 1.92 eV, where the mean ε₁ rises through zero and ε₂, with the free electrons' part, is 1.5. By axis, the lowest plasmons are: 1.91 eV across c and 1.93 eV along c.", "Up to 8 eV, the mean ε₂ of the transitions between bands has local peaks of 4.1 at 2.8 eV and 8.3 at 6.6 eV. It is already over 1 at 0.3 eV, the lowest energy that is looked at, so no onset is given. But it falls under 1 higher up. Counting only energies below 5 eV, it stays there longest from 1.21 eV, and that stretch ends at 1.77 eV. It is over 1 at the plasmon, so no clear window, in which it would stay under 1, opens there.", "Between 0.5 and 5 eV, a small sphere of it in water absorbs with its most prominent peak at 1.62 eV, where its cross-section for each volume is 122 μm² per μm³ and ε is −3.7 + 1.4i for the polarisation that absorbs most. The sphere's plasmon needs ε₁ near −3.5 and a small ε₂.", "From 7.43 eV to 7.59 eV, ε₁ is negative for one polarisation and positive for another, and that is the widest of several such stretches. But to count as hyperbolic it has to be larger in size than ε₂ in both, and no such range is 0.05 eV wide. Within that stretch it comes nearest at 7.52 eV, where ε is −0.32 + 5.4i across c and 0.31 + 5.7i along c."]}, "run_times": {"this_property": ["r²SCAN+rVV10 single point with independent-particle optics (8 atoms, 288 k-points, 106 empty bands): 42 min on 4 vCPUs (AMD EPYC)."]}}